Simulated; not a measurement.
{"material": "amorphous SiO₂/largely crystalline HfO₂ with an oxide layer of 50% Ce and 50% Sr", "family": "dipole layers between amorphous silica and largely crystalline hafnia", "design": {"dopant": "Sr", "codopant": "Ce", "share": 50}, "added_cations_1e14_per_cm2": {"Ce": 3.63, "Sr": 3.63}, "method": "Learned potentials made this structure. NEP89 quenched the two films, and PET-MAD relaxed them, and then, with every mass set to 25 u, melted the middle of the stack at 5000 K, held it at 3200 K for 4.5 ps, cooled it to 1400 K in 9 ps and then to 100 K, and relaxed it. r²SCAN at 500 eV (PAW, Γ point, dipole correction) then relaxed it for up to 12 steps, towards 0.12 eV/Å. Atoms tagged 0 stayed where the potentials put them, and those tagged 2 moved as one body. The undoped stacks' and crystalline oxides' values were calculated beforehand in the DFT code, with the same PAW files. A threshold shift is the vacuum step of a blank, which is the same stack with a layer of HfO₂, less this stack's.", "check_against_measurements": "This method missed its check: for six elements, differences between mean shifts were 0.32 V off, where 0.25 was allowed and predicting no change gives 0.44. That supports a large change's direction, and not its size. The other quantities are unchecked. No measured shift was compared for Ce. Measured with Sr alone, in other stacks: the most negative of five caps of unknown dose (Kirsch et al., Applied Physics Letters, 2008), whose shifts were 0.25 to 0.6 V in size (Sivasubramani et al., VLSI Symposium 2007).", "limits": "There is no silicon channel, gate metal or fixed charge, and the layer was put at the interface by hand. The potentials have no explicit long-range electrostatics. PET-MAD's energies favour large dipoles more than r²SCAN's do, so it probably exaggerates differences between layers. The slab's free faces can set its gap. The melt's height is fixed by an assumed volume for each oxide, which the added thickness mostly repeats.", "note": "This is one small glass. Its step scatters from glass to glass by 0.6 to 1.2 V, depending on the layer, so only the mean of many is a prediction. A state's shares are as the DFT code divides it among the atoms, and another division would give other shares.", "zero_of_the_shifts": "The blank only adds HfO₂ to HfO₂, which should shift nothing, yet its vacuum step lies 0.26 ± 0.05 V from that of the stack with no layer, for an unknown cause. So the zero of these shifts is unsure by about that much, and those from the blank were mostly more negative than the measured ones.", "threshold_shift_of_all_cells_V": {"mean": -0.709, "standard_error": 0.071, "cells": 123, "mean_from_the_stack_with_no_layer": -0.44}, "r2SCAN": {"vacuum_step_hafnia_less_silica_eV": -0.071, "slab_gap_eV": 1.013, "highest_filled_state_shares": {"O": 0.96, "Si": 0.0, "Hf": 0.04, "Ce": 0.0, "Sr": 0.0}, "lowest_empty_state_shares": {"O": 0.05, "Si": 0.0, "Hf": 0.0, "Ce": 0.94, "Sr": 0.0}, "threshold_shift_V": -1.625, "largest_force_left_eV_per_angstrom": 0.065, "dopants": {"Ce": {"effective_coordination_number": 5.14, "oxygen_bond_angstrom": 2.275, "share_of_its_oxygens_on_Si": 0.23, "share_of_its_oxygens_on_Hf": 0.86}, "Sr": {"effective_coordination_number": 5.13, "oxygen_bond_angstrom": 2.503, "share_of_its_oxygens_on_Si": 0.89, "share_of_its_oxygens_on_Hf": 0.44}}, "Si_O_Si_bridges": 40, "oxygens_on_one_Si": 16, "O_O_bonds": 0}, "structure_from_the_learned_potentials": {"cell_angstrom": [10.5, 10.5, 29.0], "elements": "O O O O O Si Si O O O O O O O Si O O Si O O O Si Si Si Si O O Si O O O Si O Si O O O O O O O Si O O O Si O Si O O Si Si O O Si O Si O O Si Si O O O Si O Si O O Si O Si O O O O Hf Hf O Hf Hf O O O O O O O O Hf O O Hf Hf O Hf O Hf Hf O O O Hf O Hf Hf O Hf O Hf O O O O Hf O Hf Hf O Hf O Hf O Hf O O O O O O O O O O O O O O O Hf Hf Hf O O O Ce Sr O O Sr O O O Sr O O Ce O O Ce O Ce Sr O", "tags": "00010000110000011110000101110100111110010010011010111110110100111001111021121221221111122221212221111121122211212212122211121112221211222121211211111111111111111111", "positions_angstrom": [[8.595, 2.858, 5.101], [7.49, 2.323, 7.411], [4.572, 2.184, 7.696], [5.191, 2.511, 10.07], [8.938, 7.068, 8.353], [7.246, 3.088, 6.002], [4.482, 1.883, 6.106], [7.182, 4.684, 6.285], [7.461, 2.418, 11.156], [3.972, 0.437, 9.621], [0.291, 10.341, 7.766], [3.583, 8.041, 5.649], [9.866, 8.601, 6.06], [5.073, 6.066, 6.214], [10.054, 2.414, 5.703], [8.957, 4.033, 12.295], [2.938, 5.157, 10.168], [3.908, 1.998, 9.197], [2.49, 2.512, 9.62], [5.875, 2.416, 5.422], [7.478, 7.368, 6.251], [3.532, 6.531, 6.253], [8.811, 2.454, 8.333], [5.836, 8.934, 11.021], [6.568, 6.095, 6.788], [8.86, 3.6, 9.48], [2.062, 9.266, 10.196], [4.741, 3.111, 13.401], [2.935, 6.519, 7.774], [3.616, 3.606, 12.328], [10.207, 0.818, 5.365], [3.209, 9.513, 6.237], [5.466, 1.757, 12.584], [0.714, 8.804, 10.939], [1.125, 7.771, 15.708], [4.264, 2.247, 14.699], [9.017, 1.148, 9.236], [2.65, 5.409, 5.44], [6.499, 6.269, 8.409], [9.062, 0.22, 14.928], [4.184, 0.282, 5.862], [2.167, 3.931, 5.981], [0.667, 5.551, 8.85], [8.343, 9.506, 7.878], [10.048, 2.59, 7.313], [7.117, 6.283, 9.932], [3.308, 3.359, 16.986], [9.527, 10.202, 8.775], [8.721, 5.84, 10.312], [0.786, 3.398, 5.277], [2.676, 4.83, 11.796], [4.632, 8.478, 16.759], [0.295, 7.315, 10.516], [4.623, 8.547, 9.978], [9.995, 6.429, 9.463], [2.064, 4.099, 7.615], [3.435, 9.469, 9.402], [5.457, 8.818, 12.543], [1.741, 9.798, 5.641], [8.057, 3.992, 10.925], [8.673, 8.107, 7.084], [3.147, 9.31, 7.839], [1.144, 4.368, 12.149], [6.919, 7.738, 10.604], [10.44, 1.017, 14.438], [3.262, 2.797, 5.576], [2.335, 5.307, 8.686], [0.973, 8.803, 12.503], [6.385, 0.011, 10.771], [6.059, 1.597, 11.042], [10.011, 9.669, 10.223], [0.245, 10.005, 6.176], [3.867, 2.79, 23.832], [5.324, 2.959, 20.261], [4.057, 6.93, 16.58], [1.426, 2.789, 23.893], [9.127, 1.009, 19.651], [2.575, 4.539, 23.467], [9.075, 8.038, 21.878], [1.384, 9.588, 16.753], [10.487, 6.288, 22.368], [9.116, 9.794, 23.828], [6.001, 6.248, 20.146], [0.138, 6.232, 17.712], [6.136, 4.087, 17.707], [5.062, 9.778, 20.243], [5.691, 4.27, 13.919], [9.115, 2.793, 23.831], [6.674, 2.791, 23.885], [2.574, 1.038, 23.466], [6.355, 1.041, 22.067], [8.561, 4.604, 18.796], [7.821, 4.54, 23.46], [2.118, 2.576, 18.319], [1.426, 9.787, 23.891], [10.488, 2.79, 22.362], [9.078, 1.047, 21.875], [10.367, 4.56, 13.86], [5.282, 2.748, 16.467], [5.638, 1.158, 17.578], [8.962, 1.058, 17.635], [10.099, 2.641, 14.845], [2.574, 8.037, 23.468], [7.134, 2.387, 15.705], [10.481, 4.595, 19.38], [5.236, 6.291, 22.358], [6.351, 4.541, 22.068], [7.822, 8.04, 23.46], [7.48, 10.221, 19.557], [5.828, 1.118, 19.539], [3.827, 1.041, 21.881], [8.05, 7.922, 15.722], [6.675, 6.291, 23.884], [3.868, 9.793, 23.838], [10.21, 7.996, 19.186], [3.826, 8.045, 21.881], [9.735, 6.926, 15.919], [7.824, 1.041, 23.458], [1.103, 1.04, 22.077], [10.49, 9.788, 22.362], [0.049, 6.365, 20.3], [6.683, 4.352, 19.594], [3.514, 1.378, 19.263], [5.237, 2.79, 22.359], [3.404, 9.531, 17.037], [1.717, 8.449, 18.686], [2.021, 4.527, 18.99], [1.101, 4.541, 22.081], [1.428, 6.288, 23.899], [3.87, 6.291, 23.835], [10.382, 9.828, 20.186], [6.675, 9.791, 23.886], [1.552, 5.184, 14.997], [0.295, 3.39, 17.586], [9.072, 4.546, 21.876], [3.824, 4.544, 21.878], [9.116, 6.29, 23.84], [7.592, 2.329, 19.647], [1.103, 8.035, 22.079], [6.573, 8.179, 19.722], [5.236, 9.791, 22.363], [1.702, 7.351, 13.704], [10.494, 2.659, 20.154], [6.352, 8.042, 22.069], [1.223, 0.362, 15.194], [2.671, 10.043, 19.745], [5.255, 6.858, 14.035], [9.105, 4.986, 15.535], [5.587, 9.102, 15.588], [7.918, 1.971, 13.507], [10.46, 1.145, 12.843], [1.358, 0.637, 18.142], [10.17, 6.572, 13.881], [0.532, 2.266, 10.863], [2.996, 6.192, 12.596], [5.676, 8.417, 18.016], [2.292, 5.628, 16.95], [3.247, 8.252, 14.307], [9.967, 8.906, 17.264], [8.733, 3.229, 16.864], [6.671, 4.917, 10.743], [7.859, 9.784, 16.613], [4.107, 10.336, 14.005], [8.266, 7.717, 18.908]]}, "structure_after_r2SCAN": {"cell_angstrom": [10.5, 10.5, 29.0], "elements": "O O O O O Si Si O O O O O O O Si O O Si O O O Si Si Si Si O O Si O O O Si O Si O O O O O O O Si O O O Si O Si O O Si Si O O Si O Si O O Si Si O O O Si O Si O O Si O Si O O O O Hf Hf O Hf Hf O O O O O O O O Hf O O Hf Hf O Hf O Hf Hf O O O Hf O Hf Hf O Hf O Hf O O O O Hf O Hf Hf O Hf O Hf O Hf O O O O O O O O O O O O O O O Hf Hf Hf O O O Ce Sr O O Sr O O O Sr O O Ce O O Ce O Ce Sr O", "tags": "00010000110000011110000101110100111110010010011010111110110100111001111021121221221111122221212221111121122211212212122211121112221211222121211211111111111111111111", "positions_angstrom": [[8.595, 2.858, 5.101], [7.49, 2.323, 7.411], [4.572, 2.184, 7.696], [5.138, 2.538, 10.047], [8.938, 7.068, 8.353], [7.246, 3.088, 6.002], [4.482, 1.883, 6.106], [7.182, 4.684, 6.285], [7.444, 2.472, 11.071], [3.907, 0.44, 9.675], [0.291, 10.341, 7.766], [3.583, 8.041, 5.649], [9.866, 8.601, 6.06], [5.073, 6.066, 6.214], [10.054, 2.414, 5.703], [8.94, 4.04, 12.262], [2.989, 5.121, 10.123], [3.872, 1.99, 9.18], [2.441, 2.497, 9.552], [5.875, 2.416, 5.422], [7.478, 7.368, 6.251], [3.532, 6.531, 6.253], [8.811, 2.454, 8.333], [5.893, 8.984, 10.958], [6.568, 6.095, 6.788], [8.87, 3.625, 9.445], [2.093, 9.104, 10.153], [4.613, 3.038, 13.355], [2.935, 6.519, 7.774], [3.594, 3.549, 12.217], [10.207, 0.818, 5.365], [3.209, 9.513, 6.237], [5.485, 1.798, 12.542], [0.731, 8.79, 10.944], [1.214, 7.782, 15.606], [4.066, 2.135, 14.578], [9.011, 1.146, 9.23], [2.65, 5.409, 5.44], [6.499, 6.269, 8.409], [9.079, 0.199, 14.821], [4.184, 0.282, 5.862], [2.167, 3.931, 5.981], [0.682, 5.585, 8.878], [8.343, 9.506, 7.878], [10.048, 2.59, 7.313], [7.109, 6.312, 9.925], [3.243, 3.65, 16.717], [9.527, 10.202, 8.775], [8.701, 5.816, 10.297], [0.786, 3.398, 5.277], [2.683, 4.802, 11.726], [4.653, 8.638, 16.592], [0.21, 7.312, 10.591], [4.697, 8.573, 9.91], [9.986, 6.438, 9.478], [2.064, 4.099, 7.615], [3.451, 9.449, 9.394], [5.516, 8.872, 12.477], [1.741, 9.798, 5.641], [8.057, 4.04, 10.885], [8.673, 8.107, 7.084], [3.147, 9.31, 7.839], [1.148, 4.362, 12.064], [6.987, 7.791, 10.552], [10.433, 1.01, 14.295], [3.262, 2.797, 5.576], [2.335, 5.307, 8.686], [1.064, 8.833, 12.493], [6.407, 0.067, 10.696], [6.052, 1.643, 10.985], [10.057, 9.68, 10.208], [0.245, 10.005, 6.176], [3.545, 3.029, 23.629], [5.19, 3.209, 20.041], [4.145, 7.063, 16.563], [1.103, 3.028, 23.69], [8.876, 1.199, 19.521], [2.252, 4.777, 23.264], [8.753, 8.277, 21.675], [1.377, 9.681, 16.591], [10.164, 6.527, 22.165], [8.793, 10.032, 23.626], [5.921, 6.504, 19.885], [0.132, 6.317, 17.551], [6.018, 4.351, 17.442], [4.758, 9.997, 20.02], [5.413, 4.209, 14.115], [8.793, 3.032, 23.628], [6.351, 3.03, 23.683], [2.251, 1.277, 23.263], [6.032, 1.28, 21.865], [8.458, 4.807, 18.557], [7.498, 4.779, 23.257], [2.058, 2.764, 17.988], [1.103, 10.026, 23.688], [10.166, 3.029, 22.16], [8.755, 1.286, 21.672], [10.379, 4.552, 13.795], [5.213, 3.031, 16.153], [5.446, 1.465, 17.348], [8.821, 1.011, 17.506], [10.119, 2.625, 14.714], [2.252, 8.276, 23.266], [7.093, 2.502, 15.499], [10.374, 4.766, 19.187], [4.914, 6.53, 22.155], [6.028, 4.78, 21.866], [7.499, 8.278, 23.258], [7.216, 10.486, 19.616], [5.606, 1.368, 19.293], [3.505, 1.28, 21.678], [8.01, 7.838, 15.531], [6.352, 6.53, 23.681], [3.545, 10.032, 23.635], [10.122, 8.203, 18.979], [3.503, 8.283, 21.678], [9.753, 6.948, 15.731], [7.502, 1.28, 23.255], [0.78, 1.278, 21.874], [10.167, 10.027, 22.159], [-0.211, 6.564, 20.087], [6.552, 4.592, 19.328], [3.363, 1.633, 19.085], [4.914, 3.029, 22.156], [3.378, 9.638, 16.716], [1.644, 8.672, 18.557], [1.927, 4.626, 18.801], [0.778, 4.78, 21.878], [1.105, 6.527, 23.696], [3.548, 6.53, 23.632], [10.197, 10.034, 19.97], [6.353, 10.03, 23.683], [1.575, 5.268, 14.866], [0.174, 3.443, 17.455], [8.75, 4.785, 21.673], [3.501, 4.783, 21.676], [8.793, 6.529, 23.637], [7.414, 2.56, 19.207], [0.78, 8.274, 21.877], [6.468, 8.457, 19.61], [4.914, 10.03, 22.16], [1.787, 7.295, 13.628], [10.17, 2.867, 19.998], [6.03, 8.28, 21.866], [1.262, 0.373, 14.972], [2.458, 10.34, 19.681], [5.428, 6.928, 13.984], [9.145, 5.003, 15.417], [5.631, 9.17, 15.401], [7.941, 1.871, 13.388], [10.385, 1.113, 12.698], [1.329, 0.778, 17.896], [10.206, 6.59, 13.737], [0.493, 2.303, 10.792], [3.05, 6.154, 12.496], [5.687, 8.774, 17.842], [2.318, 5.858, 16.834], [3.371, 8.127, 14.219], [9.968, 8.917, 16.992], [8.613, 3.239, 16.773], [6.648, 4.961, 10.753], [7.823, 9.698, 16.486], [3.994, 10.303, 13.875], [8.157, 8.179, 18.637]]}, "run_times": ["melt and quench of 2 cells with the learned potential PET-MAD, 64 runs (164 atoms): 2,319 to 6,924 s each on 4 vCPUs (AMD EPYC, Intel Xeon).", "r²SCAN relaxation, 128 runs (164 atoms): 512 to 8,379 s each on 16 vCPUs (AMD EPYC, Intel Xeon).", "HSE06 single point, 4 runs (164 atoms): 915 to 1,430 s each on 16 vCPUs (Intel Xeon)."]}